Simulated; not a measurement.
{"formula": "Cs2Na2P2Se6", "space_group": "C2/m", "property": "refractive index and optical absorption", "method": {"name": "r²SCAN+rVV10 by independent particles, moved to HSE06's gap, without excitons, local fields, phonons or spin–orbit coupling", "program": "dft", "known_error": "In our tests on 54 crystals with direct gaps over 1.2 eV, it missed the refractive index measured below the gap by 3% on average, while Abbe numbers were about a quarter too high, and absorption near the edge was often only half the measured."}, "notes": ["Local fields, which are strong in a molecule or a molecular ion, would lower the index most along its bonds, and can halve the birefringence.", "The onsets share the error of HSE06's gap. In our tests on 150 semiconductors to which it gave 1 to 4 eV, HSE06 missed the measured gap by 0.3 eV on average, and was up to about 1 eV too narrow in ionic ones.", "Coordinates of k are in the reciprocal axes of the conventional cell.", "The remaining notes are on the crystal's structure and ground state.", "The gap in r²SCAN+rVV10 is typically 20 to 30% too narrow, by our tests."], "structure": {"cell": {"a": 12.949, "b": 7.648, "c": 8.045, "beta": 98.67}, "sites": [["Cs", "4i", 0.1584, 0, 0.3628], ["Na", "4g", 0, 0.2933, 0], ["P", "4i", 0.4816, 0, 0.3559], ["Se", "4i", 0.3683, 0, 0.7404], ["Se", "8j", 0.1062, 0.2601, 0.7158]], "relaxed_in": "r²SCAN+rVV10", "starting_structure": "a calculated one from the Alexandria database"}, "values": {"refractive_index_at_long_wavelengths": 2.09, "electronic_permittivity": 4.36, "refractive_index_at_589_nm": 2.2, "refractive_index_at_589_nm_by_polarisation": {"nearly perpendicular to the ab plane": 2.08, "at 4° from a": 2.23, "along b": 2.29}, "birefringence_at_long_wavelengths": 0.172, "birefringence_at_589_nm": 0.208, "abbe_number": null, "onset_of_direct_absorption_at_1_per_μm_eV": 3.02, "onset_above_band_gap_eV": 0.66, "onset_of_direct_absorption_at_10_per_μm_eV": 3.72, "direct_absorption_at_589_nm_per_μm": 0, "efficiency_of_an_ideal_solar_cell_0.5_μm_thick_by_direct_absorption_percent": 5.0}, "ground_state": {"method": "r²SCAN+rVV10", "program": "dft", "energy_above_hull_meV_per_atom": 50, "magnetic_order": "none"}, "notes_on_the_results": {"notes": ["Every transition is moved up by 0.64 eV, which makes the least direct gap 2.39 eV, as in HSE06. The band gap in HSE06 is 2.36 eV, and without phonons nothing is absorbed between the two.", "The transition across r²SCAN+rVV10's least direct gap, at the zone-boundary point k = (0, 0, 0.5), is weak: its Kane energy 2|p|²/m is 0.02 eV, as a mean over polarisations. The first transition at that point whose mean Kane energy is 1 eV or more lies 1.01 eV higher.", "Direct absorption that is under 1 per μm, but can still matter in a thick piece, begins at the least direct gap of 2.39 eV.", "Some polarisation reaches 1 per μm at 2.86 eV, and at 3.40 eV all of them do, a spread of 0.54 eV. The first polarisation lies along b and the last at 4° from c, 90° apart.", "Up to 9 eV, the mean ε₂, smoothed by 0.1 eV, has peaks of 4.2 at 4.5 eV and 6.4 at 8.4 eV.", "The mean index rises by 0.1023 from 656 to 486 nm, for an Abbe number of 11.7, which doesn't count, since the crystal absorbs at or near those wavelengths.", "Sunlight (AM1.5G) offers 8.1 mA/cm² above the band gap of 2.36 eV, of which a film 500 nm thick on a mirror, with no reflection at its front, absorbs 2.7. With only the radiative loss of a perfect absorber with that gap, a film's efficiency would be 5.0%."]}, "run_times": {"this_property": ["HSE06 single point with band energies (12 atoms, 3×3×3 k-mesh, bands at 5 k-points): 28 s on 16 vCPUs (Intel Xeon).", "r²SCAN+rVV10 single point with independent-particle optics (12 atoms, 48 k-points, 139 bands, k·p interpolation between the k-points): 3.1 min on 4 vCPUs (Intel Xeon).", "r²SCAN+rVV10 single point with independent-particle optics (12 atoms, 48 k-points, 1 k-point for the optics, 24 empty bands): 61 s on 4 vCPUs (Intel Xeon).", "Together these used 24 vCPU-minutes."]}}